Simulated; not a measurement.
{"formula": "Ba2P2S6", "space_group": "P2_1/c", "property": "point defect", "of": {"defect": "Ba vacancy"}, "method": {"name": "r²SCAN+rVV10 supercell at one k-point, searched from several starting structures in PBEsol, corrected for its size, and set against HSE06's band edges", "program": "VASP 6.6.1, with our DFT code for the band edges and the permittivity, and pydefect 0.10.1 for the correction", "known_error": "This sort of defect wasn't checked systematically, but donors' levels deeper than 0.1 eV were 0.4 eV from measured ones on average, and anion vacancies' 0.6 eV; formation energies were 0.5 eV off for Schottky and Frenkel pairs, nearly all in halides, and a like calculation of neutral oxygen vacancies was 0.8 eV off."}, "notes": ["Charges from +4 to −2 were calculated, in a supercell of 60 atoms whose images lie 10.1 Å apart. There, at one mean-value k-point, away from Γ, VASP relaxed 20 defect structures with PBEsol, and then, with r²SCAN+rVV10, the best at each charge that the defect held. A relaxation stops, often at its first step in the second functional, once it is predicted to gain under 4 meV more in the first or 8 meV in the second, and that gain is counted. One that runs out of steps may have up to 50 meV left. The size correction (after Kumagai and Oba) uses a static permittivity of 8.2 to 9.1 by axis.", "The remaining notes are on the crystal's structure and ground state.", "The gap in r²SCAN+rVV10 is typically 20 to 30% too narrow, by our tests."], "caution": "Some of these results are doubtful; see the notes after them.", "values": {"host_band_gap_eV": 4.3, "stable_charges": null, "transition_levels": [{"charges": "+2/+1", "above_valence_band_eV": null, "below_conduction_band_eV": null}, {"charges": "+1/-2", "above_valence_band_eV": null, "below_conduction_band_eV": null}], "formation_energy_with_fermi_level_at_valence_band_top_eV": {"+2": null, "+1": null, "0": 3.38, "-2": 4.31}, "formation_energy_with_fermi_level_in_mid_gap_eV": 0.01, "growth_for_these_energies": {"favours_the_defect": "most", "chemical_potentials_from_elements_at_0_K_eV": {"Ba": -6.25}, "in_equilibrium_with": ["solid P₂S₇ from the Materials Project", "solid P₄S₁₀ from the Materials Project"]}, "opposite_growth": {"chemical_potentials_from_elements_at_0_K_eV": {"Ba": -3.84}, "in_equilibrium_with": ["elemental P", "solid BaS from the Materials Project"], "adds_to_formation_energy_eV": 2.42}, "unpaired_electrons": {"+2": 0, "+1": 1, "-2": 0}}, "structure": {"cell": {"a": 6.738, "b": 7.568, "c": 11.951, "beta": 123.17}, "sites": [["Ba", "4e", 0.2103, 0.0932, 0.2497], ["P", "4e", 0.1067, 0.6154, 0.061], ["S", "4e", 0.1369, 0.2054, 0.9622], ["S", "4e", 0.283, 0.7023, 0.9784], ["S", "4e", 0.3136, 0.5265, 0.2508]], "relaxed_in": "r²SCAN+rVV10", "starting_structure": "a measured one from the Crystallography Open Database"}, "ground_state": {"method": "r²SCAN+rVV10", "program": "our DFT code", "energy_above_hull_meV_per_atom": 0, "magnetic_order": "none"}, "notes_on_the_results": {"notes": ["Aligned by the mean electrostatic potential, HSE06's valence-band top lies 0.43 eV below r²SCAN+rVV10's, and its conduction-band bottom 0.29 eV above r²SCAN+rVV10's, whose gap is 3.57 eV with the supercell's settings. Unless it is said below, a deep level stays put while those edges move, so its depth changes by that edge's shift.", "The level (+1/−2) isn't settled: at a charge of −1, its hole might trap itself in so polar a crystal, and no distortion that would trap it was calculated. The charge of +1 may not be stable at all, since the state at a charge of −1 may lie lower. At a charge of +1 the hole has a wide orbital made of the band's own states, so that hole's energy is counted from the valence-band top, and moves with it from r²SCAN to HSE06. It isn't clear whether one of its orbitals shifts with a band edge from r²SCAN to HSE06, which leaves its level (+4/+3) unsettled.", "At a charge of +1, with one unpaired electron and 52% of the atoms' spin on four S, its 9 nearest S (at first 3.22 to 3.56 Å away) move by up to 0.1 Å outwards and 0.1 Å inwards, and its 3 nearest P (at first 3.81 to 3.87 Å away) move about 0.05 Å inwards. At a charge of −2, its 9 nearest S (at first 3.22 to 3.56 Å away) move by up to 0.1 Å outwards and 0.1 Å inwards, and its 3 nearest P (at first 3.81 to 3.87 Å away) move by under 0.05 Å on average. At a charge of +3, with one unpaired electron and 50% of the atoms' spin on two S, its 9 nearest S (at first 3.22 to 3.56 Å away) move by up to 0.2 Å outwards and 0.1 Å inwards, and its 3 nearest P (at first 3.81 to 3.87 Å away) move by under 0.05 Å on average. At a charge of +4, its 9 nearest S (at first 3.22 to 3.56 Å away) move by up to 0.1 Å outwards and 0.2 Å inwards, and its 3 nearest P (at first 3.81 to 3.87 Å away) move by up to 0.1 Å outwards and 0.2 Å inwards.", "At a charge of +4 the defect can capture an electron from the conduction-band bottom, which frees 4.01 eV. Its luminescence isn't settled, since its level (+4/+3) turns on whether one of its orbitals moves with a band edge, which is in doubt, so these numbers are only for information. The atoms then move, by 7.4 amu^½ Å in mass-weighted distance, and give 0.90 eV to phonons, so the emission peaks at 3.12 eV. Of that relaxation, 0.04 eV is the correction for the cell's size, mostly for the ions' polarisation beyond it. The motion and its forces are only those within the cell. By the forces that set off that motion, the phonons' mean energy is 14 meV, and so the Huang–Rhys factor is 63. That makes the band 0.27 eV wide at half its height in the cold, and 0.51 eV at 300 K. The two states' parabolas cross 2.7 eV up, which is the classical barrier to capture without light. Any error in HSE06's gap passes into these energies.", "These further numbers aren't settled. A state at a charge of −1 isn't counted, since a carrier might trap itself more deeply. If it is counted, then by r²SCAN+rVV10's own states, at +4, +3, +2, +1, 0, −1 and −2, the metastable (−1/−2) lies 0.65 eV above the valence-band top, and (+1/−2) lies 0.79 eV above the valence-band top. A carrier in a wide orbital is counted from its band edge there, and moves with it from r²SCAN to HSE06. The energy of so spread a hole depends on the cell. At its one k-point, the perfect crystal's highest filled level lies 0.03 eV below the valence-band top.", "At a charge of +3, but for the move of the valence-band top to HSE06's, holes are bound hardly more deeply than in the perfect crystal, if at all, and may lie on the host. So that charge isn't counted. The closed shell at a charge of +2 came out unstable beside a stable open one, from whose structure it wasn't started. So a lower form or spin of it may have been missed, and its energy and levels aren't settled. Two or more of the vacancy's holes can bond the anions around it in many ways, and the search began from few of those. In our tests on cations' vacancies a wider one lowered some states by over 1 eV, and changed the stable charges of 25 of 38, mostly by adding a positive one low in the gap. So at the charges that hold that many holes the energy may be too high, and a stable charge or a level may be missing or wrong. A charge of −1 may be stable too, since there is only a bound on its energy. Whether a charge more positive than +2 is stable isn't known, since that turns on an energy that this method can't give.", "These numbers aren't settled, and are only for information. The charges that came out stable are +4, +3, +1 and −2. With the Fermi level at the valence-band top, the formation energy came out at 0.59 eV at a charge of +4, 0.87 eV at +3, 2.22 eV at +2 and 1.92 eV at +1. Counted from the valence-band top, the runs put the level (+4/+3) at 0.28 eV, the level (+3/+1) at 0.53 eV and the level (+1/−2) at 0.79 eV.", "With the Fermi level less than 2.14 eV below the conduction-band bottom its energy is below zero, so it would form until it had pushed the Fermi level back.", "Its structure at a charge of +2 isn't described here, and may differ by bonds that are broken or made. HSE06 often makes so wide a gap too narrow, by a few tenths of an eV or, in the widest, by over 2 eV, so levels may lie further from one edge or both than is given, and one just inside the true gap may be missed. The edges' error also passes into the formation energies of charged states, and of those with a shallow or localised carrier."]}, "run_times": {"this_property": ["Our DFT code, r²SCAN single point (20 atoms, 24 k-points): 14 s on 4 vCPUs (AMD EPYC).", "Our DFT code, r²SCAN single point (20 atoms, 72 k-points): 11 s on 16 vCPUs (AMD EPYC).", "Our DFT code, r²SCAN single point with band energies, 2 runs (20 atoms, 24 k-points): 9 s (bands at 31 k-points) and 14 s (bands at 52 k-points) on 16 vCPUs (AMD EPYC).", "Our DFT code, r²SCAN single point with band energies (20 atoms, 36 k-points, bands at 4 k-points): 16 s on 4 vCPUs (AMD EPYC).", "Our DFT code, HSE06 single point with band energies (20 atoms, 12 k-points, bands at 5 k-points): 3.0 min on 16 vCPUs (AMD EPYC).", "Our DFT code, r²SCAN DFPT Γ-point phonons, permittivity and Born charges with their ground state (20 atoms, 24 k-points, further k-points of its own for the field's response): 62 s on 16 vCPUs (AMD EPYC).", "pydefect, finite-size charge corrections, 25 runs: 2 to 4 s each on 4 vCPUs, summing to 64 s.", "Its runs, timed or not, include those on the perfect crystal, and any on an element, but not those behind its hull of competing phases."]}}